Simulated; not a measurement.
{"formula": "Mg2NiPd", "space_group": "P4/mmm", "property": "optical response and colour of a metal", "method": {"name": "r²SCAN", "program": "dft", "known_error": "In our tests on 21 metals, its reflectance near 633 nm missed the measured one by 4 percentage points in the median, but by 19 to 28 in copper, TiN and AuAl₂, and in an earlier test by 38 in VN."}, "notes": ["The spectrum is that of independent particles, without local fields or spin–orbit coupling. The free electrons' damping isn't calculated, but taken as 0.1 eV. The transitions between bands are smeared by 0.1 eV, and their lifetimes, which would smooth peaks and dips, are left out.", "A reflectance is a flat surface's at normal incidence, and the colour is that of its mirror reflection in daylight. They and ε are means over polarisations. The film is free-standing and has that mean ε, and the sunlight is AM1.5G. The sphere is far smaller than the wavelength, and a value for a range is a mean over photon energy.", "The lowest plasmon is taken as the first energy at which ε₁ rises through zero with an ε₂ under 2, or under 5 if that zero is sharp. The strongest peak of energy loss can lie far higher. Over 8 eV ε₁ often grazes zero, so the plasmon can be many eV wide, and another zero could have counted. Its energy hasn't been tested against measurement."], "structure": {"cell": {"a": 4.222, "c": 3.308}, "sites": [["Mg", "2e", 0, 0.5, 0.5], ["Ni", "1a", 0, 0, 0], ["Pd", "1c", 0.5, 0.5, 0]], "relaxed_in": "r²SCAN", "starting_structure": "a calculated one from the Alexandria database"}, "values": {"unscreened_plasma_energy_of_free_electrons_eV": 6.1, "least_unscreened_plasma_energy_over_polarisations_eV": 5.4, "polarisation_of_plasmon_and_onset": "along c", "lowest_plasmon_eV": 12.43, "interband_onset_eV": null, "reflectance_percent": {"450 nm": 61, "550 nm": 61, "633 nm": 62, "650 nm": 61}, "permittivity_at_633_nm": {"ε1": -7.3, "ε2": 15}, "interband_ε2": {"0.5 eV": 48, "0.75 eV": 34, "1 eV": 24, "1.25 eV": 22, "1.5 eV": 17, "2 eV": 15, "3 eV": 8.5, "5 eV": 3.9}, "plasmonic_quality_−ε1/ε2_at_633_nm": 0.48, "colour_CIELAB": {"L*": 82, "a*": 1, "b*": 0, "C*": 1}, "sunlight_absorbed_by_an_opaque_piece_percent": 31, "daylight_through_a_10_nm_film_percent": 29, "width_of_hyperbolic_range_eV": 0.0, "absorption_of_a_small_sphere_in_water_um2_per_um3": {"400 to 700 nm": 20, "700 to 1350 nm": 5.1}, "mean_interband_ε2_from_800_to_2500_nm": 27}, "ground_state": {"method": "r²SCAN", "program": "dft", "energy_above_hull_meV_per_atom": 52, "magnetic_order": "none"}, "notes_on_the_results": {"notes": ["The free electrons' plasma energy is 6.10 eV (5.4 across c and 7.3 along c). The plasmon is given for light polarised along c, where the crystal conducts best. That polarisation's ε₁ first rises through zero at 7.87 eV, but with an ε₂ of 2.4 that is too damped to count as a plasmon. With such a loss a zero counts only if its width is under a fifth of its energy, and this one's width is more than that energy. The lowest zero that is sharp, or has little loss, is the plasmon at 12.43 eV.", "For light polarised along c, the ε₂ of the transitions between bands is already over 1 at 0.3 eV, the lowest energy that is looked at, so no onset is given. A clear window, in which it stays under 1 just above the plasmon, is looked for only where the plasmon lies under 5 eV.", "At 633 nm, by axis, ε is −4.1 + 17i across c and −14 + 12i along c. Depending on the polarisation, it reflects 56% across c and 73% along c, a contrast of 17 points.", "The absorption of a small sphere of it in water has no strong, clear peak between 0.5 and 5 eV, but rises to 122 μm² per μm³ by 5 eV. The sphere's plasmon needs ε₁ near −3.5 and a small ε₂.", "From 7.44 eV to 7.87 eV, ε₁ is negative for one polarisation and positive for another. But to count as hyperbolic it has to be larger in size than ε₂ in both, and no such range is 0.05 eV wide. Within that stretch it comes nearest at 7.51 eV, where ε is 0.06 + 2.3i across c and −0.06 + 2.3i along c."]}, "run_times": {"this_property": ["r²SCAN single point with independent-particle optics (4 atoms, 900 k-points, 225-point k-mesh for the optics, 59 bands, k·p interpolation between the k-points): 29 s on 4 vCPUs (AMD EPYC)."]}}